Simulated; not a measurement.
{"formula": "Ag2Cu(NO3)4", "space_group": "P-1", "property": "refractive index and optical absorption", "method": {"name": "r²SCAN by independent particles, moved to HSE06's gap, without excitons, local fields, phonons or spin–orbit coupling", "program": "dft", "known_error": "We have no test on magnets, and in our tests on 54 other crystals with direct gaps over 1.2 eV, it missed the refractive index measured below the gap by 3% on average."}, "notes": ["The onsets share the error of HSE06's gap. In our tests on nine magnetic oxides of copper, HSE06's gap was always wider than the measured one, by 1.4 eV on average.", "Coordinates of k are in the reciprocal axes of the conventional cell.", "The remaining notes are on the crystal's structure and ground state.", "r²SCAN can choose the wrong magnetic order, or give one to a crystal that really has none."], "caution": "Some of these results are doubtful; see the notes after them.", "values": {"refractive_index_at_long_wavelengths": 1.76, "electronic_permittivity": 3.11, "refractive_index_at_589_nm": 1.81, "refractive_index_at_589_nm_by_polarisation": {"at 15° from b": 1.78, "at 21° from a": 1.81, "at 44° from c": 1.85}, "birefringence_at_long_wavelengths": 0.074, "birefringence_at_589_nm": 0.074, "abbe_number": 20, "onset_of_direct_absorption_at_1_per_μm_eV": 3.5, "onset_above_band_gap_eV": 0.15, "onset_of_direct_absorption_at_10_per_μm_eV": 3.63, "direct_absorption_at_589_nm_per_μm": 0, "efficiency_of_an_ideal_solar_cell_0.5_μm_thick_by_direct_absorption_percent": 1.2}, "structure": {"cell": {"a": 7.549, "b": 8.035, "c": 8.623, "alpha": 66.06, "beta": 87.53, "gamma": 86.49}, "sites": [["Ag", "2i", 0.0552, 0.7965, 0.5321], ["Ag", "2i", 0.4263, 0.291, -0.0137], ["Cu", "1a", 0, 0, 0], ["Cu", "1h", 0.5, 0.5, 0.5], ["N", "2i", 0.0915, 0.3436, 0.778], ["N", "2i", 0.2253, 0.8489, 0.8369], ["N", "2i", 0.2946, 0.4026, 0.2978], ["N", "2i", 0.3975, 0.8664, 0.3085], ["O", "2i", 0.0344, 0.6789, 0.2959], ["O", "2i", 0.0967, 0.9168, 0.7406], ["O", "2i", 0.1393, 0.215, 0.9223], ["O", "2i", 0.1787, 0.4814, 0.7257], ["O", "2i", 0.2183, 0.8588, 0.9814], ["O", "2i", 0.2297, 0.4057, 0.1686], ["O", "2i", 0.2382, 0.311, 0.4436], ["O", "2i", 0.2933, 1.0008, 0.2657], ["O", "2i", 0.3582, 0.728, 0.448], ["O", "2i", 0.3559, 0.7733, 0.7987], ["O", "2i", 0.4294, 0.5005, 0.2831], ["O", "2i", 0.466, 0.1431, 0.7715]], "relaxed_in": "r²SCAN", "starting_structure": "a calculated one from the Materials Project"}, "ground_state": {"method": "r²SCAN", "program": "dft", "energy_above_hull_meV_per_atom": 0, "magnetic_order": "ferromagnetic", "kind_of_order_is_decided_in_this_method": false}, "notes_on_the_results": {"notes": ["Every transition is moved up by 1.98 eV, which makes the least direct gap 3.50 eV, as in HSE06. The band gap in HSE06 is 3.35 eV, and without a phonon or the flip of a spin nothing is absorbed between the two.", "The transition across r²SCAN's least direct gap, at the zone-boundary point k = (0.5, 0.5, 0), is forbidden or nearly so: its Kane energy 2|p|²/m is under 0.01 eV. No transition at that point up to 3.0 eV higher has a mean Kane energy of 1 eV.", "The polarisations' onsets lie close together: their spread, from where one reaches 1 per μm to where all do, is 0.03 eV.", "Up to 11 eV, the mean ε₂, smoothed, has peaks of 1.4 at 3.9 eV and 4.5 at 7.9 eV.", "The shift exceeds the gap that it corrects, so the strength of the absorption near the edge is uncertain. Where that absorption is strong, the index is uncertain too, even at long wavelengths. In a magnet one shift for all transitions is crude, and those within an ion's own shell, which colour many such crystals, are missing.", "The remaining notes are on the crystal's structure and ground state.", "The magnetic order is undecided, since the lowest states are too close to rank with confidence.", "The gap depends on the order: in r²SCAN and on the same k-points, another state, with opposed spins and no net moment, has a gap that is 0.10 eV wider.", "Without a U, the gap in r²SCAN of a compound with moments on an open d shell can be several times too narrow."]}, "run_times": {"this_property": ["HSE06 single point with band energies (38 atoms, 3×3×3 k-mesh, bands at 3 k-points, spin-polarised): 97 s on 32 vCPUs (AMD EPYC).", "r²SCAN single point with independent-particle optics, 2 runs (38 atoms, 96 k-points, spin-polarised): 2.0 min (1 k-point for the optics, 53 empty bands) and 26 min (106 empty bands) on 16 vCPUs (AMD EPYC).", "Together these used 8.2 vCPU-hours."]}}